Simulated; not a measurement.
{"step": "Zr(CH3O)(CH3)* → Zr(CH3O)* + CH3*", "face": "ZrSi₂(021)", "about": "Part of a network of reactions for the thermal atomic layer deposition of ZrSi2 on itself. The slab was cut from the crystal at rev-vdW-DF2's lattice (a = 3.698, b = 14.789, c = 3.674 Å), and is 8.9 Å thick, with its lowest 56% of atoms held and Si outermost. In rev-vdW-DF2 it had the lowest surface energy, by only 2.8%, of 36 endings of 9 low-index faces that aren't polar, each in its smallest cell, at chemical potentials midway between those of the film's equilibria with its two neighbouring solids. In rev-vdW-DF2's tests of this slab with Cl, CO and an adatom, a finer k-mesh than the energies' moved an energy of adsorption by up to 0.02 eV (1.3%), a wider cell (where the site was the same) by 0.03 eV (2.3%), and more held layers by 0.10 eV (7.1%), where the percentages are of those energies' mean size. By rev-vdW-DF2's static energies this ending would take up more Si even at the film's Si-poor limit, so a lone fragment here binds to a face that would probably be partly covered.", "method": "Plane-wave PAW DFT in our DFT code. rev-vdW-DF2 made the structures and vibrations, from starts that learned potentials proposed, and r²SCAN+rVV10, optB88-vdW and RPBE are single points on those structures. optB88-vdW is close kin to rev-vdW-DF2, so their agreement shows little, and RPBE has no dispersion, so it binds large fragments too weakly. A star marks what is adsorbed. Each fragment is alone in its cell on a clean face, where a film that grows is crowded and rough. Energies are electronic, with no zero-point energy unless they say so. The slab is Zr18Si36, with its lowest 30 atoms held, in a cell of 0.92 nm² by 27.5 Å, with a dipole correction. Its k-mesh is 2×2 shifted for structures and 3×3 for energies, which are extrapolated from a Gaussian smearing of 0.2 eV. Each energy had a search for lower electronic states. rev-vdW-DF2's also tested for a magnet, and the other methods have spin only where it found one. Wavenumbers are with the slab held still, so by the reduced mass the stretch of a bond to one of its atoms is too low, by up to about half where that atom is much the lighter. Reactants and products are each at their lowest found, and apart, from runs that aren't among those timed here. Atoms count as bonded within 1.22 times the sum of their covalent radii plus 0.1 Å, and hollows of different stacking aren't told apart.", "search": "The learned potential PET-MAD began 18 scans and 40 guesses with the bonds half made, and refined the lowest, which it also tried at 24 other places. Another learned potential climbed from 32 copies of the lowest tops. DFT tried 2 of the lowest paths, and a lower one may exist. Moves between sites and conformers are taken to be faster than the step. One calculator jumped between all these structures, which is the likely cause of any warning on its trajectory's energy.", "known_errors": ["Against 15 barriers of small molecules on Ru, Rh, Ir and NiAl, derived from measurements (three are those of functionals that match molecular beams, one of them RPBE), the mean absolute error was 0.41 eV (46% of the mean size) in rev-vdW-DF2, 0.50 (55%) in r²SCAN+rVV10, 0.35 (39%) in optB88-vdW and 0.16 (18%) in RPBE. On average rev-vdW-DF2 put the 7 from the gas 0.56 eV (77%) too low, the 5 splittings on the surface 0.29 eV (31%) too low and the 3 recombinations 0.28 eV (22%) too high. In rev-vdW-DF2, 29 differences between them of over 0.2 eV (0.87 on average) were 58% off, and 86% had the right sign. So rev-vdW-DF2 missed our pass mark (0.2 eV and 25%, with differences under 50% off and 85% right in sign). RPBE met it. Trends between faces are barely tested. No measured case had a halogen, a precursor or a large ligand, or was on Mo or a silicide.", "In all 26 whole reactions that were checked against tabulated enthalpies (of metal halides, carbonyls and RuO₄), all four methods put the way from the gaseous precursor to the film too far uphill, by a mean 1.6 to 1.9 eV a molecule (47% to 57% of the mean size). Their spread doesn't show this error, and how it's shared among the steps is unknown.", "A random 162 steps were searched again on PET-MAD alone, about three times as hard and from another seed. In rev-vdW-DF2 its top was over 0.1 eV lower (about 14% of a typical barrier) in 24, and that much higher in 11. Only 10 of the lower ones were converged saddles that lead to the products, and those were at most 0.5 eV lower.", "As a test of the program alone, VASP made r²SCAN+rVV10 single points on the same structures for 1099 steps of smaller fragments without spin. Its barriers differed from our DFT code's by a mean 0.004 eV (0.6% of their mean size), and by at most 0.03."], "outcome": "The top is a saddle that was converged on DFT's forces, with a negative curvature along its mode. DFT relaxations from its two sides gave the structures before and after it. Those could stop at 0.05 eV/Å, so either may be a shelf and no true minimum.", "top_above_the_reactants_eV": {"rev-vdW-DF2": 0.25, "r²SCAN+rVV10": 0.26, "optB88-vdW": 0.22, "RPBE": 0.16, "range": "0.10 eV, 45% of their mean size (0.04 eV without RPBE)"}, "reaction_energy_eV": {"rev-vdW-DF2": -0.77, "r²SCAN+rVV10": -0.86, "optB88-vdW": -0.75, "RPBE": -0.85, "range": "0.11 eV, 14% of their mean size (0.11 eV without RPBE)", "signs": "agree"}, "rates": {"about": "By transition-state theory, at kT/h over the highest in free energy of the top and the two sides, with no tunnelling, diffusion or count of equivalent paths. Where two fragments meet, a constant is per site, and is to be multiplied by both coverages. The adsorbate's atoms vibrate harmonically on a rigid slab, with imaginary modes and those under 50 cm⁻¹ raised to that, which understates the entropy of what is loosely bound.", "°C": [200, 300, 400], "forward": {"rev-vdW-DF2_zero_point_change_to_the_top_eV": 0.03, "rev-vdW-DF2_prefactor_over_the_top_at_300_°C_per_s": "6.9e+12", "log10_rate_constant_per_s": {"rev-vdW-DF2": [9.9, 10.4, 10.8], "r²SCAN+rVV10": [9.7, 10.3, 10.7], "optB88-vdW": [10.2, 10.6, 11.0], "RPBE": [10.8, 11.2, 11.4], "range": [1.1, 0.9, 0.7], "range_without_RPBE": [0.5, 0.3, 0.3]}}, "backward": {"rev-vdW-DF2_zero_point_change_to_the_top_eV": -0.01, "rev-vdW-DF2_prefactor_over_the_top_at_300_°C_per_s": "6.2e+12", "log10_rate_constant_per_s": {"rev-vdW-DF2": [2.1, 4.0, 5.3], "r²SCAN+rVV10": [1.0, 3.1, 4.5], "optB88-vdW": [2.5, 4.3, 5.6], "RPBE": [2.2, 4.0, 5.4], "range": [1.5, 1.2, 1.1], "range_without_RPBE": [1.5, 1.2, 1.1]}}}, "in_rev-vdW-DF2": {"apart": {"Zr(CH3O)(CH3)*": "Zr to 3 Si and 3 Zr; C to 1 Zr", "Zr(CH3O)*": "Zr to 4 Si and 2 Zr", "CH3*": "C to 1 Si and 1 Zr; H to 1 Zr"}, "along_the_path": {"before": {"eV_against_the_top_on_the_structures_mesh": -0.11, "parting_Zr1–C2_Å": 2.44, "bonded": "Zr to 4 Si and 2 Zr; C to 1 Si"}, "top": {"eV_against_the_top_on_the_structures_mesh": 0.0, "parting_Zr1–C2_Å": 3.2, "bonded": "Zr to 4 Si and 2 Zr; C to 1 Si"}, "after": {"eV_against_the_top_on_the_structures_mesh": -0.17, "parting_Zr1–C2_Å": 3.84, "bonded": "Zr to 4 Si and 3 Zr; C to 1 Si and 1 Zr; H to 1 Zr"}}, "at_the_top": {"bonds_to_the_slab_Å": {"Zr1–Si(s)": [2.66, 2.73, 2.9, 3.06], "Zr1–Zr(s)": [3.08, 3.1], "C2–Si(s)": [1.97]}, "own_bonds_Å": {"Zr1–O10": 1.93, "C6–O10": 1.41}, "bader_charge_e": 0.31, "bader_charges_e": {"Zr1": 1.51, "C2": -0.65, "C6": 0.54, "O10": -1.17}, "work_function_eV": {"clean": 4.95, "with_it": 4.13}, "d_band_centre_of_the_bonded_atoms_when_clean_eV": 1.31, "largest_move_of_a_slab_atom_Å": 0.23, "wavenumbers_cm-1": "66i 28 39 50 101 119 128 137 163 184 193 456 487 716 726 1127 1136 1137 1206 1373 1397 1426 1438 1440 2898 2904 2968 2970 2975 3005", "structure_Å": "Zr1 0.00 0.00 0.81; C2 -0.24 -3.10 1.58; H3 -0.09 -2.31 2.33; H4 0.47 -3.91 1.82; H5 -1.27 -3.47 1.67; C6 -0.81 0.66 3.96; H7 -1.28 -0.19 4.47; H8 -1.55 1.48 3.87; H9 0.03 1.02 4.58; O10 -0.34 0.29 2.69; Si(s) 0.48 -0.27 -2.04; Zr(s) -2.22 -0.89 -1.16; Zr(s) -0.06 2.36 -1.17; Si(s) 2.22 0.80 -0.40; Si(s) 0.05 -2.50 -0.27; Si(s) -2.48 1.62 0.03"}}, "run_times": ["a search for a fragment's poses with the learned potential PET-MAD (64 atoms): 374 s on 16 vCPUs (AMD EPYC).", "a search for a step's saddles with the learned potential PET-MAD (64 atoms): 1,110 s on 16 vCPUs (AMD EPYC).", "rev-vdW-DF2 search for a saddle and its ends in our DFT code, with the learned potential PET-MAD choosing the steps, 2 runs (64 atoms): 317 to 355 s each on 16 vCPUs (AMD EPYC, Intel Xeon).", "rev-vdW-DF2 relaxation of a slab in our DFT code (54 atoms): 18 s on 16 vCPUs (AMD EPYC).", "rev-vdW-DF2 single point on a slab in our DFT code, with a search for lower electronic states, 3 runs (54 to 64 atoms): 10 to 330 s each on 16 vCPUs (AMD EPYC, Intel Xeon).", "r²SCAN+rVV10 single point on a slab in our DFT code, with a search for lower electronic states, 2 runs (54 to 64 atoms): 163 to 227 s each on 16 vCPUs (Intel Xeon).", "optB88-vdW single point on a slab in our DFT code, with a search for lower electronic states, 2 runs (54 to 64 atoms): 24 to 75 s each on 16 vCPUs (AMD EPYC, Intel Xeon).", "RPBE single point on a slab in our DFT code, with a search for lower electronic states, 2 runs (54 to 64 atoms): 22 to 42 s each on 16 vCPUs (AMD EPYC, Intel Xeon).", "searches for saddles and their ends with a learned potential, and not DFT (64 atoms): 42 s on one shared H100.", "rev-vdW-DF2 force constants of an adsorbate by finite differences in our DFT code, 2 runs (64 atoms): 295 to 845 s each on 16 vCPUs (AMD EPYC, Intel Xeon)."]}